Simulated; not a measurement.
{"formula": "RbKS", "space_group": "Pnma", "property": "point defect", "of": {"defect": "V on K's site"}, "method": {"name": "r²SCAN+rVV10 supercell at one k-point, searched from several starting structures in PBEsol, corrected for its size, and set against HSE06's band edges", "program": "VASP 6.6.1, with our DFT code for the band edges and the permittivity, and pydefect 0.10.1 for the correction", "known_error": "Twenty-nine levels of Ti to Cu, nearly all in tetrahedral semiconductors, were 0.2 eV from measured ones on average, but both in gaps of over 3.5 eV were 0.8 too high; formation energies were 0.5 eV off for Schottky and Frenkel pairs, nearly all in halides, and a like calculation of neutral oxygen vacancies was 0.8 eV off."}, "notes": ["Charges from +4 to −2 were calculated, in a supercell of 48 atoms whose images lie 12.4 Å apart. There, at one mean-value k-point, away from Γ, VASP relaxed 39 defect structures with PBEsol, and then, with r²SCAN+rVV10, the best at each charge that the defect held. A relaxation stops, often at its first step in the second functional, once it is predicted to gain under 4 meV more in the first or 8 meV in the second, and that gain is counted. One that runs out of steps may have up to 50 meV left. The size correction (after Kumagai and Oba) uses a static permittivity of 7.3 to 8.0 by axis.", "Only the nearest neighbours are listed, so longer bonds may be left out.", "The remaining notes are on the crystal's structure and ground state.", "The gap in r²SCAN+rVV10 is typically 20 to 30% too narrow, by our tests."], "caution": "Some of these results are doubtful; see the notes after them.", "values": {"stable_charges": null, "transition_levels": null, "formation_energy_with_fermi_level_at_valence_band_top_eV": null, "formation_energy_with_fermi_level_in_mid_gap_eV": null}, "structure": {"cell": {"a": 8.135, "b": 4.977, "c": 9.38}, "sites": [["Rb", "4c", 0.0209, 0.25, 0.1821], ["K", "4c", 0.1502, 0.25, 0.576], ["S", "4c", 0.2635, 0.25, 0.8923]], "relaxed_in": "r²SCAN+rVV10", "starting_structure": "a calculated one from the Materials Project"}, "ground_state": {"method": "r²SCAN+rVV10", "program": "our DFT code", "energy_above_hull_meV_per_atom": 0, "magnetic_order": "none"}, "notes_on_the_results": {"notes": ["The band edges are HSE06's, by our DFT code, 3.4 eV apart. Aligned by the mean electrostatic potential, HSE06's valence-band top lies 0.42 eV below r²SCAN+rVV10's, and its conduction-band bottom 0.11 eV above r²SCAN+rVV10's, whose gap is 2.88 eV with the supercell's settings. Unless it is said below, a deep level stays put while those edges move, so its depth changes by that edge's shift.", "The defect's levels aren't settled, since at a charge of +4 a run didn't finish or didn't settle.", "The study goes on without counting those runs of the defect, so none of the numbers below is settled. That leaves no calculated state at a charge of +4, though one there may be stable. It may lie far lower, so any formation energy below may be far too high, and any charge beyond those that were calculated is a guess. As the Fermi level rises through the gap, the defect's charge goes from +3 to +2, then +1, then 0. (+3/+2) lies 0.34 eV above the valence-band top and 3.06 eV below the conduction-band bottom. (+2/+1) lies 1.89 eV above the valence-band top and 1.52 eV below the conduction-band bottom. (+1/0) lies 2.96 eV above the valence-band top and 0.45 eV below the conduction-band bottom.", "At a charge of +3, with one unpaired electron and 90% of the atoms' spin on one V, it has 4 S at 2.26 Å, 2 Rb at 3.74 Å and 2 K at 3.80 Å, where K had 4 S at 3.11 to 3.16 Å, 4 Rb at 3.64 to 3.79 Å and 2 K at 3.77 Å (of which 2 Rb are now 4.01 Å away), and 4 S atoms have moved 0.8 to 0.9 Å towards the defect's site. At a charge of +2, with two unpaired electrons and 94% of the atoms' spin on one V, it has 4 S at 2.36 to 2.39 Å, 4 Rb at 3.68 to 3.96 Å and 2 K at 3.76 Å, where K had 4 S at 3.11 to 3.16 Å, 4 Rb at 3.64 to 3.79 Å and 2 K at 3.77 Å, and 4 S atoms have moved 0.7 to 0.8 Å towards the defect's site. At a charge of +1, with three unpaired electrons and 95% of the atoms' spin on one V, it has 4 S at 2.53 to 2.59 Å, 4 Rb at 3.64 to 3.89 Å and 2 K at 3.74 Å, where K had 4 S at 3.11 to 3.16 Å, 4 Rb at 3.64 to 3.79 Å and 2 K at 3.77 Å. At a charge of 0, with four unpaired electrons and 91% of the atoms' spin on one V, it has 3 S at 2.51 to 2.62 Å, 2 K at 3.44 Å and 2 Rb at 3.80 Å, where K had 4 S at 3.11 to 3.16 Å, 4 Rb at 3.64 to 3.79 Å and 2 K at 3.77 Å (of which 2 Rb are now 4.09 Å away and 1 S is now 4.21 Å away), and lies 0.8 Å off the site.", "Formation energy, not settled: 0.63 eV with the Fermi level in mid-gap (−3.13 eV at the valence-band top and 2.07 eV at the conduction-band bottom), under the conditions of growth that favour the defect most, with chemical potentials, counted from the elements at 0 K, of 0.00 eV for V and −0.63 eV for K, in equilibrium with elemental V, solid Rb₂S from the Materials Project and solid VS from the Materials Project. Where the energy is below zero, the defect would form until it had moved the Fermi level.", "At a charge of +1 the defect can capture a hole from the valence-band top, which frees 1.89 eV. Its luminescence isn't settled, since its levels aren't, so these numbers are only for information. The atoms then move, by 3.2 amu^½ Å in mass-weighted distance, and give 0.87 eV to phonons, so the emission peaks at 1.02 eV. Of that relaxation, 0.27 eV is the correction for the cell's size, mostly for the ions' polarisation beyond it. The motion and its forces are only those within the cell. By the forces that set off that motion, the phonons' mean energy is 28 meV, and so the Huang–Rhys factor is 32. That makes the band 0.37 eV wide at half its height in the cold, and 0.52 eV at 300 K. The two states' parabolas cross 0.30 eV up, which is the classical barrier to capture without light. Any error in HSE06's gap passes into these energies.", "At a charge of +4 at least one starting structure didn't settle, or rearranged the whole cell, and is left out. Where V has a partly filled d or f shell, its levels are less sure, since r²SCAN misplaces such a shell.", "The remaining notes are on the crystal's structure and ground state.", "Learned potentials relaxed some other structures of this formula and put them higher, and DFT didn't calculate them, so one may still be lower."]}, "run_times": {"this_property": ["Our DFT code, r²SCAN single point, 2 runs (12 atoms): 12 s (24 k-points) and 26 s (108 k-points) on 4 vCPUs (AMD EPYC).", "Our DFT code, r²SCAN single point with band energies (12 atoms, 24 k-points, bands at 54 k-points): 8 s on 16 vCPUs (AMD EPYC).", "Our DFT code, r²SCAN single point with band energies (12 atoms, 24 k-points, bands at 4 k-points): 13 s on 4 vCPUs (AMD EPYC).", "Our DFT code, HSE06 single point (12 atoms, 45 k-points): 69 s on 16 vCPUs (AMD EPYC).", "Our DFT code, r²SCAN single point with band energies (12 atoms, 54 k-points, bands at 4 k-points): 10 s on 4 vCPUs (AMD EPYC).", "Our DFT code, r²SCAN DFPT Γ-point phonons, permittivity and Born charges with their ground state (12 atoms, 54 k-points, further k-points of its own for the field's response): 37 s on 16 vCPUs (AMD EPYC).", "pydefect, finite-size charge corrections, 36 runs: 2 to 3 s each on 4 vCPUs (AMD EPYC), summing to 85 s.", "Its runs, timed or not, include those on the perfect crystal, and any on an element, but not those behind its hull of competing phases."]}}